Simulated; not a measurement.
{"formula": "BaCaVF7", "space_group": "P2_1/c", "property": "magnetic ground state among collinear orders", "method": {"name": "r²SCAN+U (U = 1 eV on V)", "program": "dft", "known_error": "On oxides and halides with a U in our tests, it told rightly whether a magnet has a net moment or is an antiferromagnet in 158 of 184, missed measured ordered moments by 0.3 μB on average, and gave an order to 10 of 11 that really have none. Its competing phases and elements may have used any of our builds. Put on one zero, their energies agreed within 0.13 meV per atom in nine of ten, but about one magnetic run in fifty ended in another state."}, "notes": ["The moments are spins alone, and a site's is that within a sphere whose radius is about 0.4 of its atom's shortest bond.", "In our tests on five chlorides and bromides, the gap in r²SCAN with a U was up to 1.5 eV too narrow. We have tested no fluoride, whose gap may be several eV too narrow."], "caution": "Some of these results are doubtful; see the notes after them.", "values": {"magnetic_order": "ferromagnetic", "kind_of_order_is_decided_in_this_method": false, "net_moment_μB_per_formula_unit": 2.0, "magnetisation_T": 0.16, "site_moments_μB": {"V": 1.51}}, "structure": {"cell": {"a": 5.571, "b": 10.867, "c": 9.439, "beta": 92.04}, "sites": [["Ba", "4e", 0.2296, 0.155, 0.4761], ["Ca", "4e", 0.2175, 0.5731, 0.3643], ["V", "4e", 0.3035, 0.6532, 0.7052], ["F", "4e", 0.0248, 0.7372, 0.7726], ["F", "4e", 0.1046, 0.5206, 0.1458], ["F", "4e", 0.151, -0.0101, 0.1086], ["F", "4e", 0.2218, 0.7355, 0.5278], ["F", "4e", 0.4118, 0.1084, 0.897], ["F", "4e", 0.4031, 0.5568, 0.8632], ["F", "4e", 0.4985, 0.7047, 0.2789]], "relaxed_in": "r²SCAN+U (U = 1 eV on V)", "starting_structure": "a calculated one from the Materials Project"}, "ground_state": {"method": "r²SCAN+U", "program": "dft", "energy_above_hull_meV_per_atom": 30}, "notes_on_the_results": {"notes": ["The lowest orders that were compared lie within 1 meV per magnetic atom of each other, so in this method the crystal would order only below about 10 K, if at all, unless other pairs of spins couple more strongly.", "The crystal's relaxation moved far from the starting structure.", "The magnetic order is undecided, since the lowest states are too close to rank with confidence. One of them has opposed spins and no net moment, and the values are for another.", "This is the lowest state found from 14 collinear starts. With the full k-points, and relaxed only where that promised a gain, the best other state, in which the share of V–V pairs that are opposed is all at 5.17 Å, none at 5.57 Å and none at 5.61 Å, lies within 0.1 meV per V of it.", "The electrons with a U may settle in several states, and this is the lowest that a search found in this cell."]}}